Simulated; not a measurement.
{"formula": "ZnO", "space_group": "P6_3mc", "property": "the optical frequencies, with the atoms that move in each", "method": {"name": "lattice dynamics at Γ, starting from the crystal as relaxed in HSE06", "program": "our DFT code", "run_in": "HSE06", "as_run": ["Our DFT code calculated the vibrations at Γ by perturbation theory in HSE06, for the relaxed crystal."], "in_general": "The harmonic frequencies at the zone centre of the primitive cell are calculated in the ground state's own method and magnetic order, for a metal or an insulator. They leave out the longitudinal shift, anharmonicity and the rest of the zone, so they can't show that a crystal is stable. Against 15 or more crystals' measurements, r²SCAN's and HSE06's highest frequency was typically 2 or 3% off, more if soft. Our DFT code gives the force constants, or VASP the forces on displaced atoms, from which our own scripts take them. The scripts impose the crystal's symmetry and the acoustic sum rule, and find the modes."}, "notes": ["Our DFT code calculated the vibrations at Γ by perturbation theory in HSE06, for the relaxed crystal."], "values": {"lowest_optical_vibration_at_Γ_in_cm⁻¹": 99, "highest_vibration_at_Γ_without_the_longitudinal_shift_in_cm⁻¹": 550}, "structure": {"cell": {"a": 3.249, "c": 5.223}, "sites": [["Zn", "2b", "1/3", "2/3", 0], ["O", "2b", "1/3", "2/3", 0.3803]], "relaxed_in": "HSE06", "starting_structure": "a measured one from the Crystallography Open Database"}, "notes_on_the_results": {"notes": ["Optical vibrations at Γ in cm⁻¹, each with the element that has the largest share of its kinetic energy: 99 (×2, 86% Zn), 262 (99% Zn), 372 (80% O), 396 (×2, 80% O), 426 (×2, 86% O), 550 (99% O). In a polar crystal these are the transverse frequencies.", "Each element's frequency in cm⁻¹, if one of its atoms moved in every primitive cell, all in step, with the other atoms held, as a root mean square over sites and directions: Zn 194 and O 404. That leaves out the forces between an atom and its own copies, the nearest 3.2 Å away, so an atom that moved alone could be far faster. The root mean square of all the frequencies at Γ, with the three acoustic ones as zero, is 317 cm⁻¹."]}, "run_times": {"this_calculation": ["Our DFT code, HSE06 DFPT Γ-point phonons with their ground state (4 atoms, 600 k-points): 4.7 min on 16 vCPUs (Intel Xeon)."]}}